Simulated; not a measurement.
{"series": "Competing phases: rutile TiO₂ with 1 La for Ti and 1 M for Ti in 8 formula units, in the lowest arrangement found, stress-free", "what_changes": "M", "about": "These values are gathered from the members' own records, and the series may have further members that aren't given here. A pair of members is compared in the methods that have both. The methods disagree on it if two put it in opposite orders, each by more than any stated margin, and it's otherwise too close to tell if one is within that margin. Signs are counted likewise. A percentage is null where the mean size is within the margin. Agreement between methods doesn't show that they're right.", "quantities": [{"quantity": "the anatase phase's energy over the rutile one's, in meV per formula unit", "methods_and_checks": ["DFT in VASP at 0 K, in small ordered cells, from structures that the learned potential PET-MAD proposed. Each functional has its own relaxations, but for HSE06, which is on the r²SCAN+rVV10 structures. Of the checks against measurements that bear on such cells, r²SCAN+rVV10 passed none and missed 1, as the members' records say. A doped cell is one arrangement in one shape of cell, either of which can decide the sign of a change. Every method here puts undoped anatase, brookite and α-PbO₂-type TiO₂ below rutile, though all three are measured to lie above it."], "members": [{"member": "P", "note": "As the cell repeats, its added La and P atoms form endless rows of sites under 4.7 Å apart. The rutile cell is partly rebuilt, since its framework has 3 bonds that the ideal phase lacks. The anatase cell ends in another form in PBEsol than in the LDA, so their values are for different structures, in which some distances differ by about 0.5 Å or more, even at one volume. From some starts the learned potential relaxed the anatase cell into another structure, which it put about 94 meV per formula unit lower, so that cell is probably only metastable. The anatase cell is partly rebuilt, since in r²SCAN+rVV10, PBEsol and the LDA its framework has 2 bonds that the ideal phase lacks.", "r²SCAN+rVV10": -22.7, "PBEsol": -48.1, "LDA": -27.9, "HSE06": -71.9}, {"member": "Sb", "note": "As the cell repeats, its added Sb and La atoms form endless sheets of sites under 4.7 Å apart. The rutile cell is partly rebuilt, since its framework has 2 bonds that the ideal phase lacks. The functionals end in different forms of the rutile cell, whose framework's bonds number 48 in r²SCAN+rVV10, 44 in PBEsol and 48 in the LDA.", "r²SCAN+rVV10": -9.9, "PBEsol": -53.9, "LDA": -34.3, "HSE06": -94.4}, {"member": "Ta", "note": "As the cell repeats, its added La and Ta atoms form endless rows of sites under 4.7 Å apart. The rutile cell ends in another form in PBEsol than in the LDA, so their values are for different structures, in which some distances differ by about 0.5 Å or more, even at one volume. The rutile cell is partly rebuilt, since in r²SCAN+rVV10, PBEsol and the LDA its framework has 1 bond that the ideal phase lacks.", "r²SCAN+rVV10": -65.2, "PBEsol": -88.1, "LDA": -96.4, "HSE06": -105.1}, {"member": "V", "note": "As the cell repeats, its added La and V atoms form endless rows of sites under 4.7 Å apart. The rutile cell is partly rebuilt, since its framework has 1 bond that the ideal phase lacks.", "r²SCAN+rVV10": -36.8, "PBEsol": -68.8, "LDA": -73.5, "HSE06": -83.5}], "agreement": {"margin": 1.5, "all methods": {"on_each_member's_sign": {"agree": 4, "disagree": 0}, "on_each_pair's_order": {"agree": 4, "disagree": 2}}, "PBEsol against r²SCAN+rVV10": {"on_each_member's_sign": {"agree": 4, "disagree": 0}, "on_each_pair's_order": {"agree": 5, "disagree": 1}, "mean_difference": -31.1, "mean_absolute_difference_as_percent_of_the_mean_size": 92.3, "mean_absolute_difference_in_changes_between_members_as_percent_of_their_mean_size": 38.8}, "LDA against r²SCAN+rVV10": {"on_each_member's_sign": {"agree": 4, "disagree": 0}, "on_each_pair's_order": {"agree": 5, "disagree": 1}, "mean_difference": -24.4, "mean_absolute_difference_as_percent_of_the_mean_size": 72.4, "mean_absolute_difference_in_changes_between_members_as_percent_of_their_mean_size": 56.3}, "HSE06 against r²SCAN+rVV10": {"on_each_member's_sign": {"agree": 4, "disagree": 0}, "on_each_pair's_order": {"agree": 4, "disagree": 2}, "mean_difference": -55.1, "mean_absolute_difference_as_percent_of_the_mean_size": 163.7, "mean_absolute_difference_in_changes_between_members_as_percent_of_their_mean_size": 75.7}}}, {"quantity": "the α-PbO₂-type phase's energy over the rutile one's, in meV per formula unit", "methods_and_checks": ["DFT in VASP at 0 K, in small ordered cells, from structures that the learned potential PET-MAD proposed. Each functional has its own relaxations, but for HSE06, which is on the r²SCAN+rVV10 structures. Of the checks against measurements that bear on such cells, r²SCAN+rVV10 passed none and missed 1, as the members' records say. A doped cell is one arrangement in one shape of cell, either of which can decide the sign of a change. Every method here puts undoped anatase, brookite and α-PbO₂-type TiO₂ below rutile, though all three are measured to lie above it."], "members": [{"member": "P", "note": "As the cell repeats, its added La and P atoms form endless rows of sites under 4.7 Å apart. The rutile cell is partly rebuilt, since its framework has 3 bonds that the ideal phase lacks. The α-PbO₂-type cell ends in a different form in each functional, so their values are for different structures, in which some distances differ by about 1.2 Å or more, even at one volume. From one start the LDA relaxed the α-PbO₂-type cell into another structure, 49 meV per formula unit lower. From some starts the learned potential relaxed the α-PbO₂-type cell into another structure, which it put about 17 meV per formula unit lower, so that cell is probably only metastable. The α-PbO₂-type cell is partly rebuilt, since in r²SCAN+rVV10 and the LDA its framework has 2 bonds that the ideal phase lacks. The α-PbO₂-type cell is partly rebuilt, since in PBEsol its framework has 3 bonds that the ideal phase lacks. HSE06's energy for the α-PbO₂-type cell isn't for the form that r²SCAN+rVV10 kept, but for another of that functional's relaxed forms, which HSE06 puts 48 meV per formula unit lower. ", "r²SCAN+rVV10": -47.8, "PBEsol": -22.0, "LDA": -57.3, "HSE06": -41.9}, {"member": "Sb", "note": "As the cell repeats, its added Sb and La atoms form endless sheets of sites under 4.7 Å apart. The rutile cell is partly rebuilt, since its framework has 2 bonds that the ideal phase lacks. The functionals end in different forms of the rutile cell, whose framework's bonds number 48 in r²SCAN+rVV10, 44 in PBEsol and 48 in the LDA. The α-PbO₂-type cell is partly rebuilt, since its framework has 4 bonds that the ideal phase lacks.", "r²SCAN+rVV10": -93.4, "PBEsol": -70.4, "LDA": -112.5, "HSE06": -40.8}, {"member": "Ta", "note": "As the cell repeats, its added La and Ta atoms form endless rows of sites under 4.7 Å apart. The rutile cell ends in another form in PBEsol than in the LDA, so their values are for different structures, in which some distances differ by about 0.5 Å or more, even at one volume. The rutile cell is partly rebuilt, since in r²SCAN+rVV10, PBEsol and the LDA its framework has 1 bond that the ideal phase lacks. The α-PbO₂-type cell is partly rebuilt, since its framework has 4 bonds that the ideal phase lacks.", "r²SCAN+rVV10": -138.7, "PBEsol": -95.2, "LDA": -173.9, "HSE06": -42.8}, {"member": "V", "note": "As the cell repeats, its added La and V atoms form endless rows of sites under 4.7 Å apart. The rutile cell is partly rebuilt, since its framework has 1 bond that the ideal phase lacks. The α-PbO₂-type cell is partly rebuilt, since its framework has 2 bonds that the ideal phase lacks.", "r²SCAN+rVV10": -63.8, "PBEsol": -26.9, "LDA": -79.2, "HSE06": 24.3}], "agreement": {"margin": 1.5, "all methods": {"on_each_member's_sign": {"agree": 3, "disagree": 1}, "on_each_pair's_order": {"agree": 3, "disagree": 1, "too_close_to_tell": 2}}, "PBEsol against r²SCAN+rVV10": {"on_each_member's_sign": {"agree": 4, "disagree": 0}, "on_each_pair's_order": {"agree": 6, "disagree": 0}, "mean_difference": 32.3, "mean_absolute_difference_as_percent_of_the_mean_size": 37.6, "mean_absolute_difference_in_changes_between_members_as_percent_of_their_mean_size": 24.0}, "LDA against r²SCAN+rVV10": {"on_each_member's_sign": {"agree": 4, "disagree": 0}, "on_each_pair's_order": {"agree": 6, "disagree": 0}, "mean_difference": -19.8, "mean_absolute_difference_as_percent_of_the_mean_size": 23.0, "mean_absolute_difference_in_changes_between_members_as_percent_of_their_mean_size": 26.7}, "HSE06 against r²SCAN+rVV10": {"on_each_member's_sign": {"agree": 3, "disagree": 1}, "on_each_pair's_order": {"agree": 3, "disagree": 1, "too_close_to_tell": 2}, "mean_difference": 60.6, "mean_absolute_difference_as_percent_of_the_mean_size": 70.6, "mean_absolute_difference_in_changes_between_members_as_percent_of_their_mean_size": 101.1}}}]}